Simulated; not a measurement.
{"formula": "Ba3Cu2HgO6", "space_group": "P4/mmm", "property": "altermagnetism and spin splitting", "method": {"name": "r²SCAN+U (U = 3 eV on Cu)", "program": "dft", "known_error": "Its classing of a given order agreed with a second analysis for all 137 antiferromagnets in our tests, so it is as sure as the calculated order and structure."}, "notes": ["The values leave out spin–orbit coupling.", "The remaining notes are on the crystal's structure and ground state.", "In our tests on ten oxides and oxychlorides of divalent Cu, the gap in r²SCAN with a U missed measured ones by 0.4 eV on average, and was from 1.0 too narrow to 0.4 too wide.", "r²SCAN+U can choose the wrong magnetic order, or give one to a crystal that really has none."], "values": {"is_altermagnet": false, "largest_spin_moment_within_a_sphere_μB": 0.55}, "structure": {"cell": {"a": 3.94, "c": 13.32}, "sites": [["Ba", "1a", 0, 0, 0], ["Ba", "2g", 0, 0, 0.2832], ["Cu", "2h", 0.5, 0.5, 0.146], ["Hg", "1d", 0.5, 0.5, 0.5], ["O", "2h", 0.5, 0.5, 0.3518], ["O", "4i", 0, 0.5, 0.1447]], "relaxed_in": "r²SCAN+U (U = 3 eV on Cu)", "starting_structure": "a calculated one from the Alexandria database"}, "ground_state": {"method": "r²SCAN+U", "program": "dft", "energy_above_hull_meV_per_atom": 20, "magnetic_order": "antiferromagnetic"}, "notes_on_the_results": {"notes": ["In the calculated order, spins are opposed in all of the Cu–Cu pairs at 3.89 Å and in all at 3.94 Å. The real crystal's pattern can be another.", "It isn't an altermagnet, since a translation takes one spin's atoms to the other's, which makes the two spins' bands the same at every k-point. None of the orders that were searched is one."]}}